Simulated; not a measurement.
{"formula": "CuHAsO4·H2O", "space_group": "P-1", "property": "effective masses", "method": {"name": "r²SCAN+rVV10 without spin–orbit coupling or phonons, as the bare bands' conductivity masses, averaged over each edge's carriers at 300 K", "program": "The DFT code and BoltzTraP2 26.3.1"}, "notes": ["A carrier's mass is the harmonic mean over directions.", "The distance to the next band is the least at one k-point, among the states within 0.1 eV of the edge.", "The moments are held in their order, which a real crystal may have lost at 300 K. Another order, even of nearly the same energy, can halve or double a heavy mass.", "Values are capped at 50 mₑ. A heavier mass is only rough, and the interpolation's noise can make it far too light.", "The remaining notes are on the crystal's structure and ground state.", "Without a U, the gap in r²SCAN+rVV10 of a compound with moments on an open d shell can be several times too narrow.", "r²SCAN+rVV10 can choose the wrong magnetic order, or give one to a crystal that really has none."], "caution": "Some of these results are doubtful; see the notes after them.", "values": {"electron_mass_mₑ": "over 50", "electron_masses_by_direction_mₑ": {"at 2° from a": "over 50", "at 3° from the normal to the ac plane": "over 50", "normal to the ab plane": "over 50"}, "electron_mass_within_layers_mₑ": "over 50", "electron_density_of_states_mass_mₑ": 12, "effective_density_of_conduction_states_at_300_K_per_cm3": 1e+21, "distance_to_the_next_conduction_band_of_its_spin_eV": 0.07, "hole_mass_mₑ": "over 50", "hole_masses_by_direction_mₑ": {"at 10° from [110]": 37, "at 23° from [1−10]": "over 50", "normal to the ab plane": "over 50"}, "hole_mass_within_layers_mₑ": "over 50", "hole_density_of_states_mass_mₑ": 12, "effective_density_of_valence_states_at_300_K_per_cm3": 1.1e+21, "distance_to_the_next_valence_band_of_its_spin_eV": 0.02}, "structure": {"cell": {"a": 6.401, "b": 8.042, "c": 15.52, "alpha": 86.45, "beta": 83.43, "gamma": 84.44}, "sites": [["Cu", "2i", 0.1116, 0.146, 0.0487], ["Cu", "2i", 0.1474, 0.0868, 0.4323], ["Cu", "2i", 0.3617, 0.3636, 0.5429], ["Cu", "2i", 0.3871, 0.4087, 0.9389], ["H", "2i", 0.0559, 0.1644, 0.2797], ["H", "2i", 0.0949, 0.9024, 0.1672], ["H", "2i", 0.1118, 0.6308, 0.2405], ["H", "2i", 0.1477, 0.3168, 0.3192], ["H", "2i", 0.1589, 0.5046, 0.6867], ["H", "2i", 0.2104, 0.6589, 0.8528], ["H", "2i", 0.2746, 1.0143, 0.1781], ["H", "2i", 0.3457, 0.9226, 0.7494], ["H", "2i", 0.3661, 0.8254, 0.3556], ["H", "2i", 0.3346, 0.6213, 0.6935], ["H", "2i", 0.3925, 0.3827, 0.775], ["H", "2i", 0.4312, 0.1984, 0.8221], ["As", "2i", 0.0852, 0.5579, 0.1031], ["As", "2i", 0.1404, 0.6363, 0.4105], ["As", "2i", 0.3511, 0.9732, 0.6043], ["As", "2i", 0.3944, 0.8552, 0.9059], ["O", "2i", 0.0218, 0.3739, 0.1471], ["O", "2i", 0.0797, 0.3236, 0.5213], ["O", "2i", 0.0993, 0.3439, 0.958], ["O", "2i", 0.0813, 0.6944, 0.1848], ["O", "2i", 0.1079, 0.5171, 0.3297], ["O", "2i", 0.1275, 0.0199, 0.1634], ["O", "2i", 0.158, 0.1928, 0.3171], ["O", "2i", 0.1513, 0.9541, 0.5436], ["O", "2i", 0.1662, 0.9124, 0.9657], ["O", "2i", 0.2082, 0.8255, 0.3597], ["O", "2i", 0.2709, 0.875, 0.7023], ["O", "2i", 0.3123, 0.5052, 0.6863], ["O", "2i", 0.3237, 0.5513, 0.0425], ["O", "2i", 0.3466, 0.5707, 0.4683], ["O", "2i", 0.3659, 0.6692, 0.8587], ["O", "2i", 0.3912, 0.1705, 0.6261], ["O", "2i", 0.4091, 0.1788, 0.0305], ["O", "2i", 0.4325, 0.1386, 0.4406], ["O", "2i", 0.4523, 0.3185, 0.8244], ["O", "2i", 0.4541, 0.9897, 0.8211]], "relaxed_in": "r²SCAN+rVV10", "starting_structure": "a measured one from the Crystallography Open Database"}, "ground_state": {"method": "r²SCAN+rVV10", "program": "dft", "energy_above_hull_meV_per_atom": 0, "magnetic_order": "antiferromagnetic"}, "notes_on_the_results": {"notes": ["Electrons: 61 mₑ at 2° from a, 250 at 3° from the normal to the ac plane and 13000 normal to the ab plane, with a harmonic mean of 150. Within the layers the mass runs from 61 mₑ at 2° from a to 250 at 4° from the normal to the ac plane, with a harmonic mean of 98. Their density-of-states mass, with all bands and valleys, is 11.8 mₑ. At the edge's own wavevector, the next band of its spin lies 0.10 eV higher. Among the states within 0.1 eV of the edge, that vertical distance falls to about 0.07 eV.", "Holes: 36.7 mₑ at 10° from [110], 280 at 23° from [1−10] and over 21000 normal to the ab plane, with a harmonic mean of 97. Within the layers the mass runs from 36.7 mₑ at 10° from [110] to 280 at 23° from [1−10], with a harmonic mean of 65, or 42.3 with the heavier counted as 50. Their density-of-states mass, with all bands and valleys, is 12.4 mₑ. At the edge's own wavevector, the next band of its spin lies 0.05 eV lower. Among the states within 0.1 eV of the edge, that vertical distance falls to about 0.02 eV.", "The gap of these bands, 1.09 eV, is well under HSE06's, 3.88, but HSE06 can overstate the gaps of such compounds, so either may be the nearer.", "The magnetic cell is twice as large as the crystal's primitive cell. That folds the bands, so the next band can be the same one, brought from another wavevector.", "A check of the slopes at some points suggests that the interpolation makes the holes about 12% too heavy."], "on_the_method": {"known_error": "We have no test on magnets or on bands as narrow as its electrons' and holes', whose masses depend strongly on the functional, and whose real carriers often hop as small polarons."}}, "run_times": {"this_property": ["r²SCAN+rVV10 single point with band energies, 9 runs (160 atoms, 30 k-points, spin-polarised): from 5.0 min (bands at 2 k-points) to 27 min (bands at 108 k-points) on 16 vCPUs (Intel Xeon), summing to 2.1 h.", "BoltzTraP2, band interpolation and Boltzmann transport (160 atoms, 28 bands, 22 irreducible k-points): 5 s on 4 vCPUs (AMD EPYC).", "Together these used 34 vCPU-hours."]}}